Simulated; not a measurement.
{"series": "Monolayers with In as an adatom", "what_changes": "the host", "about": "These values are gathered from the members' own records, and the series may have further members that aren't given here. A pair of members is compared in the methods that have both. The methods disagree on it if two put it in opposite orders, each by more than any stated margin, and it's otherwise too close to tell if one is within that margin. Signs are counted likewise. A percentage is null where the mean size is within the margin. Agreement between methods doesn't show that they're right.", "quantities": [{"quantity": "the neutral defect's formation energy, with every element from its own phase, in eV", "methods_and_checks": ["Plane-wave DFT, of single defects or pairs in free-standing monolayers, in cells of 72 to 252 sites at Γ, with no spin–orbit coupling. Each charge's lowest shape and spin was searched for, and charged cells are corrected to a lone defect. HSE06, r²SCAN+rVV10 and rev-vdW-DF2 are relaxed on their own lattices. The screened hybrid, whose exact exchange follows the sheet's screening, is a single point on HSE06's structure. X_Y is X on a site of Y, v a vacancy, ad an adatom and i an interstitial. The levels missed their lab check, by about 15% of the gap against 12 that were measured on substrates, and ordered those no better than chance. HSE06's type of doping was right in 24 of 26 cases. No formation energy was checked against a measurement."], "members": [{"member": "In_ad in MoS₂", "note": "The defect overlaps its images, so this value depends on the cell's size. In r²SCAN+rVV10 it moves by +0.18 eV from Γ to the zone's boundary. In r²SCAN+rVV10 and rev-vdW-DF2 a carrier spreads over the cell, unlike in HSE06.", "HSE06": 1.24, "r²SCAN+rVV10": 1.15, "rev-vdW-DF2": 1.05}, {"member": "In_ad in WSe₂", "HSE06": 1.76, "r²SCAN+rVV10": 1.72, "rev-vdW-DF2": 1.46}, {"member": "In_ad in MoSe₂", "HSE06": 1.36, "r²SCAN+rVV10": 1.37, "rev-vdW-DF2": 1.26}, {"member": "In_ad in MoTe₂", "HSE06": 1.21, "r²SCAN+rVV10": 1.31, "rev-vdW-DF2": 1.19}, {"member": "In_ad in h-BN", "HSE06": 2.25, "r²SCAN+rVV10": 2.32, "rev-vdW-DF2": 2.13}, {"member": "In_ad in InSe", "note": "A carrier spreads over the cell, so this value depends on the cell's size. In r²SCAN+rVV10 it moves by +0.33 eV from Γ to the zone's boundary.", "HSE06": 1.2, "r²SCAN+rVV10": 1.32, "rev-vdW-DF2": 0.7}, {"member": "In_ad in phosphorene", "note": "The defect overlaps its images, so this value depends on the cell's size. In r²SCAN+rVV10 it moves by +0.24 eV from Γ to the zone's boundary. In r²SCAN+rVV10 and rev-vdW-DF2 a carrier spreads over the cell, unlike in HSE06.", "HSE06": 1.03, "r²SCAN+rVV10": 0.83, "rev-vdW-DF2": 0.53}, {"member": "In_ad in HfS₂", "note": "A carrier spreads over the cell, so this value depends on the cell's size. In r²SCAN+rVV10 it moves by +0.06 eV from Γ to the zone's boundary.", "HSE06": 0.46, "r²SCAN+rVV10": 0.38, "rev-vdW-DF2": 0.08}, {"member": "In_ad in ZrS₂", "note": "A carrier spreads over the cell, so this value depends on the cell's size. In r²SCAN+rVV10 it moves by +0.07 eV from Γ to the zone's boundary.", "HSE06": 0.22, "r²SCAN+rVV10": 0.13, "rev-vdW-DF2": -0.14}, {"member": "In_ad in HfSe₂", "note": "A carrier spreads over the cell, so this value depends on the cell's size. In r²SCAN+rVV10 it moves by +0.07 eV from Γ to the zone's boundary. At the charge 0, r²SCAN+rVV10 has another shape or spin than HSE06, and rev-vdW-DF2 starts from that.", "HSE06": 0.47, "r²SCAN+rVV10": 0.43, "rev-vdW-DF2": 0.16}, {"member": "In_ad in ZrSe₂", "note": "A carrier spreads over the cell, so this value depends on the cell's size. In r²SCAN+rVV10 it moves by +0.07 eV from Γ to the zone's boundary.", "HSE06": 0.21, "r²SCAN+rVV10": 0.16, "rev-vdW-DF2": -0.08}, {"member": "In_ad in PtSe₂", "HSE06": 0.9, "r²SCAN+rVV10": 0.87, "rev-vdW-DF2": 0.68}, {"member": "In_ad in PtS₂", "HSE06": 0.79, "r²SCAN+rVV10": 0.76, "rev-vdW-DF2": 0.57}, {"member": "In_ad in SnS₂", "note": "A carrier spreads over the cell, so this value depends on the cell's size. In r²SCAN+rVV10 it moves by +0.16 eV from Γ to the zone's boundary.", "HSE06": 0.36, "r²SCAN+rVV10": 0.27, "rev-vdW-DF2": -0.13}, {"member": "In_ad in SnSe₂", "note": "A carrier spreads over the cell, so this value depends on the cell's size. In r²SCAN+rVV10 it moves by +0.18 eV from Γ to the zone's boundary.", "HSE06": 0.06, "r²SCAN+rVV10": 0.03, "rev-vdW-DF2": -0.32}, {"member": "In_ad in PdSe₂", "HSE06": 0.79, "r²SCAN+rVV10": 0.62, "rev-vdW-DF2": 0.5}, {"member": "In_ad in GaSe", "note": "In rev-vdW-DF2 a carrier spreads over the cell, unlike in HSE06.", "HSE06": 1.75, "r²SCAN+rVV10": 1.81, "rev-vdW-DF2": 1.3}, {"member": "In_ad in GaS", "HSE06": 1.79, "r²SCAN+rVV10": 1.83, "rev-vdW-DF2": 1.45}, {"member": "In_ad in GaTe", "HSE06": 1.51, "r²SCAN+rVV10": 1.57, "rev-vdW-DF2": 1.13}, {"member": "In_ad in SnO", "HSE06": 1.47, "r²SCAN+rVV10": 1.52, "rev-vdW-DF2": 1.44}, {"member": "In_ad in SnS", "HSE06": 1.22, "r²SCAN+rVV10": 1.26, "rev-vdW-DF2": 1.13}, {"member": "In_ad in SnSe", "note": "A carrier spreads over the cell, so this value depends on the cell's size. In r²SCAN+rVV10 it moves by +0.13 eV from Γ to the zone's boundary.", "HSE06": 1.14, "r²SCAN+rVV10": 1.15, "rev-vdW-DF2": 0.93}, {"member": "In_ad in GeS", "HSE06": 1.17, "r²SCAN+rVV10": 1.16, "rev-vdW-DF2": 1.04}, {"member": "In_ad in GeSe", "note": "In rev-vdW-DF2 a carrier spreads over the cell, unlike in HSE06.", "HSE06": 1.1, "r²SCAN+rVV10": 1.1, "rev-vdW-DF2": 1.04}, {"member": "In_ad in MoSSe on the S face", "note": "The defect overlaps its images, so this value depends on the cell's size. In r²SCAN+rVV10 it moves by +0.16 eV from Γ to the zone's boundary. In r²SCAN+rVV10 and rev-vdW-DF2 a carrier spreads over the cell, unlike in HSE06.", "HSE06": 1.01, "r²SCAN+rVV10": 0.93, "rev-vdW-DF2": 0.84}, {"member": "In_ad in MoSSe on the Se face", "HSE06": 1.54, "r²SCAN+rVV10": 1.53, "rev-vdW-DF2": 1.37}, {"member": "In_ad in WSSe on the S face", "note": "A carrier spreads over the cell, so this value depends on the cell's size. In r²SCAN+rVV10 it moves by +0.21 eV from Γ to the zone's boundary.", "HSE06": 1.47, "r²SCAN+rVV10": 1.38, "rev-vdW-DF2": 1.19}, {"member": "In_ad in WSSe on the Se face", "HSE06": 1.82, "r²SCAN+rVV10": 1.79, "rev-vdW-DF2": 1.54}, {"member": "In_ad in WTe₂", "note": "The defect overlaps its images, so this value depends on the cell's size. In r²SCAN+rVV10 it moves by +0.17 eV from Γ to the zone's boundary. In r²SCAN+rVV10, rev-vdW-DF2 and r²SCAN+rVV10 in the large cell a carrier spreads over the cell, unlike in HSE06.", "HSE06": 1.52, "r²SCAN+rVV10": 1.55, "rev-vdW-DF2": 1.38}, {"member": "In_ad in PdS₂", "HSE06": 0.84, "r²SCAN+rVV10": 0.75, "rev-vdW-DF2": 0.57}, {"member": "In_ad in arsenene", "note": "The defect overlaps its images, so this value depends on the cell's size. In r²SCAN+rVV10 it moves by +0.12 eV from Γ to the zone's boundary. At the charge 0, r²SCAN+rVV10 has another shape or spin than HSE06, and rev-vdW-DF2 starts from that.", "HSE06": 1.27, "r²SCAN+rVV10": 1.33, "rev-vdW-DF2": 1.07}, {"member": "In_ad in antimonene", "HSE06": 1.23, "r²SCAN+rVV10": 1.3, "rev-vdW-DF2": 1.08}], "agreement": {"margin": 0.1, "all methods": {"on_each_member's_sign": {"agree": 27, "disagree": 2, "too_close_to_tell": 3}, "on_each_pair's_order": {"agree": 396, "disagree": 8, "too_close_to_tell": 92}}, "r²SCAN+rVV10 against HSE06": {"on_each_member's_sign": {"agree": 31, "disagree": 0, "too_close_to_tell": 1}, "on_each_pair's_order": {"agree": 425, "disagree": 0, "too_close_to_tell": 71}, "mean_difference": -0.0166, "mean_absolute_difference_as_percent_of_the_mean_size": 5.4, "mean_absolute_difference_in_changes_between_members_as_percent_of_their_mean_size": 14.4}, "rev-vdW-DF2 against HSE06": {"on_each_member's_sign": {"agree": 27, "disagree": 2, "too_close_to_tell": 3}, "on_each_pair's_order": {"agree": 403, "disagree": 4, "too_close_to_tell": 89}, "mean_difference": -0.251, "mean_absolute_difference_as_percent_of_the_mean_size": 22.2, "mean_absolute_difference_in_changes_between_members_as_percent_of_their_mean_size": 26.4}}}, {"quantity": "the (+1/0) level, in eV above the middle of each method's own gap", "methods_and_checks": ["Plane-wave DFT, of single defects or pairs in free-standing monolayers, in cells of 72 to 252 sites at Γ, with no spin–orbit coupling. Each charge's lowest shape and spin was searched for, and charged cells are corrected to a lone defect. HSE06, r²SCAN+rVV10 and rev-vdW-DF2 are relaxed on their own lattices. The screened hybrid, whose exact exchange follows the sheet's screening, is a single point on HSE06's structure. X_Y is X on a site of Y, v a vacancy, ad an adatom and i an interstitial. The levels missed their lab check, by about 15% of the gap against 12 that were measured on substrates, and ordered those no better than chance. HSE06's type of doping was right in 24 of 26 cases. No formation energy was checked against a measurement."], "members": [{"member": "In_ad in MoS₂", "note": "HSE06's gap is 2.22 eV. The defect overlaps its images, so this value depends on the cell's size. In r²SCAN+rVV10 it moves by +0.18 eV from Γ to the zone's boundary. In r²SCAN+rVV10, rev-vdW-DF2 and r²SCAN+rVV10 with spin–orbit coupling a carrier spreads over the cell, unlike in HSE06.", "HSE06": 0.61, "screened hybrid": 0.6, "r²SCAN+rVV10": 0.46, "rev-vdW-DF2": 0.47}, {"member": "In_ad in WSe₂", "note": "HSE06's gap is 2.08 eV.", "HSE06": 0.46, "screened hybrid": 0.42, "r²SCAN+rVV10": 0.39, "rev-vdW-DF2": 0.24}, {"member": "In_ad in MoSe₂", "note": "HSE06's gap is 1.98 eV.", "HSE06": 0.4, "screened hybrid": 0.42, "r²SCAN+rVV10": 0.38, "rev-vdW-DF2": 0.35}, {"member": "In_ad in MoTe₂", "note": "HSE06's gap is 1.57 eV.", "HSE06": 0.17, "screened hybrid": 0.23, "r²SCAN+rVV10": 0.22, "rev-vdW-DF2": 0.24}, {"member": "In_ad in h-BN", "note": "HSE06's gap is 5.67 eV.", "HSE06": -0.42, "screened hybrid": -0.28, "r²SCAN+rVV10": -0.7, "rev-vdW-DF2": -0.43}, {"member": "In_ad in InSe", "note": "HSE06's gap is 2.27 eV. A carrier spreads over the cell, so this is a shallow, band-like level whose depth is mostly set by the cell's size, above all in the screened hybrid. In r²SCAN+rVV10 it moves by +0.33 eV from Γ to the zone's boundary.", "HSE06": 0.76, "screened hybrid": 0.85, "r²SCAN+rVV10": 0.68, "rev-vdW-DF2": 0.39}, {"member": "In_ad in phosphorene", "note": "HSE06's gap is 1.60 eV. The defect overlaps its images, so this value depends on the cell's size. In r²SCAN+rVV10 it moves by +0.24 eV from Γ to the zone's boundary. In r²SCAN+rVV10, rev-vdW-DF2 and r²SCAN+rVV10 with spin–orbit coupling a carrier spreads over the cell, unlike in HSE06.", "HSE06": 0.31, "screened hybrid": 0.23, "r²SCAN+rVV10": 0.07, "rev-vdW-DF2": -0.02}, {"member": "In_ad in HfS₂", "note": "HSE06's gap is 2.18 eV. A carrier spreads over the cell, so this is a shallow, band-like level whose depth is mostly set by the cell's size, above all in the screened hybrid. In r²SCAN+rVV10 it moves by +0.06 eV from Γ to the zone's boundary.", "HSE06": 0.81, "screened hybrid": 0.83, "r²SCAN+rVV10": 0.57, "rev-vdW-DF2": 0.38}, {"member": "In_ad in ZrS₂", "note": "HSE06's gap is 2.05 eV. A carrier spreads over the cell, so this is a shallow, band-like level whose depth is mostly set by the cell's size, above all in the screened hybrid. In r²SCAN+rVV10 it moves by +0.06 eV from Γ to the zone's boundary.", "HSE06": 0.77, "screened hybrid": 0.76, "r²SCAN+rVV10": 0.56, "rev-vdW-DF2": 0.37}, {"member": "In_ad in HfSe₂", "note": "HSE06's gap is 1.36 eV. A carrier spreads over the cell, so this is a shallow, band-like level whose depth is mostly set by the cell's size, above all in the screened hybrid. In r²SCAN+rVV10 it moves by +0.06 eV from Γ to the zone's boundary. At the charge 0, r²SCAN+rVV10 has another shape or spin than HSE06, and rev-vdW-DF2 starts from that.", "HSE06": 0.44, "screened hybrid": 0.45, "r²SCAN+rVV10": 0.27, "rev-vdW-DF2": 0.09}, {"member": "In_ad in ZrSe₂", "note": "HSE06's gap is 1.21 eV. A carrier spreads over the cell, so this is a shallow, band-like level whose depth is mostly set by the cell's size, above all in the screened hybrid. In r²SCAN+rVV10 it moves by +0.06 eV from Γ to the zone's boundary.", "HSE06": 0.39, "screened hybrid": 0.37, "r²SCAN+rVV10": 0.24, "rev-vdW-DF2": 0.06}, {"member": "In_ad in PtSe₂", "note": "HSE06's gap is 1.98 eV.", "HSE06": 0.38, "screened hybrid": 0.37, "r²SCAN+rVV10": 0.29, "rev-vdW-DF2": 0.24}, {"member": "In_ad in PtS₂", "note": "HSE06's gap is 2.69 eV.", "HSE06": 0.54, "screened hybrid": 0.48, "r²SCAN+rVV10": 0.42, "rev-vdW-DF2": 0.36}, {"member": "In_ad in SnS₂", "note": "HSE06's gap is 2.52 eV. A carrier spreads over the cell, so this is a shallow, band-like level whose depth is mostly set by the cell's size, above all in the screened hybrid. In r²SCAN+rVV10 it moves by +0.16 eV from Γ to the zone's boundary.", "HSE06": 0.79, "screened hybrid": 0.85, "r²SCAN+rVV10": 0.55, "rev-vdW-DF2": 0.34}, {"member": "In_ad in SnSe₂", "note": "HSE06's gap is 1.52 eV. A carrier spreads over the cell, so this is a shallow, band-like level whose depth is mostly set by the cell's size, above all in the screened hybrid. In r²SCAN+rVV10 it moves by +0.17 eV from Γ to the zone's boundary.", "HSE06": 0.38, "screened hybrid": 0.4, "r²SCAN+rVV10": 0.21, "rev-vdW-DF2": 0.03}, {"member": "In_ad in PdSe₂", "note": "HSE06's gap is 2.21 eV.", "HSE06": 0.16, "screened hybrid": 0.07, "r²SCAN+rVV10": -0.01, "rev-vdW-DF2": 0.04}, {"member": "In_ad in GaSe", "note": "HSE06's gap is 2.85 eV. In rev-vdW-DF2 a carrier spreads over the cell, unlike in HSE06.", "HSE06": 0.83, "screened hybrid": 0.82, "r²SCAN+rVV10": 0.65, "rev-vdW-DF2": 0.58}, {"member": "In_ad in GaS", "note": "HSE06's gap is 3.24 eV.", "HSE06": 0.94, "screened hybrid": 0.96, "r²SCAN+rVV10": 0.8, "rev-vdW-DF2": 0.7}, {"member": "In_ad in GaTe", "note": "HSE06's gap is 2.17 eV.", "HSE06": 0.57, "screened hybrid": 0.59, "r²SCAN+rVV10": 0.46, "rev-vdW-DF2": 0.32}, {"member": "In_ad in SnO", "note": "HSE06's gap is 3.99 eV.", "HSE06": 0.17, "screened hybrid": 0.15, "r²SCAN+rVV10": 0.06, "rev-vdW-DF2": 0.07}, {"member": "In_ad in SnS", "note": "HSE06's gap is 2.23 eV. In HSE06 the charge 0 is never the lowest (negative U).", "HSE06": 0.61, "screened hybrid": 0.57, "r²SCAN+rVV10": 0.47, "rev-vdW-DF2": 0.43}, {"member": "In_ad in SnSe", "note": "HSE06's gap is 1.60 eV. A carrier spreads over the cell, so this is a shallow, band-like level whose depth is mostly set by the cell's size, above all in the screened hybrid. In r²SCAN+rVV10 it moves by +0.13 eV from Γ to the zone's boundary. In HSE06 the charge 0 is never the lowest (negative U).", "HSE06": 0.52, "screened hybrid": 0.53, "r²SCAN+rVV10": 0.42, "rev-vdW-DF2": 0.31}, {"member": "In_ad in GeS", "note": "HSE06's gap is 2.46 eV.", "HSE06": 0.47, "screened hybrid": 0.42, "r²SCAN+rVV10": 0.35, "rev-vdW-DF2": 0.34}, {"member": "In_ad in GeSe", "note": "HSE06's gap is 1.91 eV. In rev-vdW-DF2 a carrier spreads over the cell, unlike in HSE06.", "HSE06": 0.36, "screened hybrid": 0.32, "r²SCAN+rVV10": 0.27, "rev-vdW-DF2": 0.23}, {"member": "In_ad in MoSSe on the S face", "note": "HSE06's gap is 2.10 eV. The defect overlaps its images, so this value depends on the cell's size. In r²SCAN+rVV10 it moves by +0.16 eV from Γ to the zone's boundary. In r²SCAN+rVV10, rev-vdW-DF2 and r²SCAN+rVV10 with spin–orbit coupling a carrier spreads over the cell, unlike in HSE06.", "HSE06": 0.56, "screened hybrid": 0.56, "r²SCAN+rVV10": 0.43, "rev-vdW-DF2": 0.43}, {"member": "In_ad in MoSSe on the Se face", "note": "HSE06's gap is 2.10 eV.", "HSE06": 0.43, "screened hybrid": 0.44, "r²SCAN+rVV10": 0.39, "rev-vdW-DF2": 0.32}, {"member": "In_ad in WSSe on the S face", "note": "HSE06's gap is 2.24 eV. A carrier spreads over the cell, so this is a shallow, band-like level whose depth is mostly set by the cell's size, above all in the screened hybrid. In r²SCAN+rVV10 it moves by +0.21 eV from Γ to the zone's boundary.", "HSE06": 0.64, "screened hybrid": 0.61, "r²SCAN+rVV10": 0.51, "rev-vdW-DF2": 0.43}, {"member": "In_ad in WSSe on the Se face", "note": "HSE06's gap is 2.24 eV.", "HSE06": 0.37, "screened hybrid": 0.33, "r²SCAN+rVV10": 0.31, "rev-vdW-DF2": 0.17}, {"member": "In_ad in WTe₂", "note": "HSE06's gap is 1.53 eV. The defect overlaps its images, so this value depends on the cell's size. In r²SCAN+rVV10 it moves by +0.17 eV from Γ to the zone's boundary. In r²SCAN+rVV10, rev-vdW-DF2, r²SCAN+rVV10 with spin–orbit coupling and r²SCAN+rVV10 in the large cell a carrier spreads over the cell, unlike in HSE06.", "HSE06": 0.26, "screened hybrid": 0.27, "r²SCAN+rVV10": 0.25, "rev-vdW-DF2": 0.23}, {"member": "In_ad in PdS₂", "note": "HSE06's gap is 2.19 eV.", "HSE06": 0.2, "screened hybrid": 0.18, "r²SCAN+rVV10": 0.11, "rev-vdW-DF2": 0.09}, {"member": "In_ad in arsenene", "note": "HSE06's gap is 2.27 eV. At the charge 0, r²SCAN+rVV10 has another shape or spin than HSE06, and rev-vdW-DF2 starts from that.", "HSE06": 0.3, "screened hybrid": 0.28, "r²SCAN+rVV10": 0.19, "rev-vdW-DF2": 0.08}, {"member": "In_ad in antimonene", "note": "HSE06's gap is 1.80 eV.", "HSE06": 0.15, "screened hybrid": 0.13, "r²SCAN+rVV10": 0.04, "rev-vdW-DF2": -0.02}], "agreement": {"margin": 0.1, "all methods": {"on_each_member's_sign": {"agree": 23, "disagree": 0, "too_close_to_tell": 9}, "on_each_pair's_order": {"agree": 270, "disagree": 11, "too_close_to_tell": 215}}, "screened hybrid against HSE06": {"on_each_member's_sign": {"agree": 31, "disagree": 0, "too_close_to_tell": 1}, "on_each_pair's_order": {"agree": 366, "disagree": 0, "too_close_to_tell": 130}, "mean_difference": -0.00375, "mean_absolute_difference_as_percent_of_the_mean_size": 7.3, "mean_absolute_difference_in_changes_between_members_as_percent_of_their_mean_size": 17.1}, "r²SCAN+rVV10 against HSE06": {"on_each_member's_sign": {"agree": 28, "disagree": 0, "too_close_to_tell": 4}, "on_each_pair's_order": {"agree": 335, "disagree": 1, "too_close_to_tell": 160}, "mean_difference": -0.126, "mean_absolute_difference_as_percent_of_the_mean_size": 27.2, "mean_absolute_difference_in_changes_between_members_as_percent_of_their_mean_size": 27.4}, "rev-vdW-DF2 against HSE06": {"on_each_member's_sign": {"agree": 23, "disagree": 0, "too_close_to_tell": 9}, "on_each_pair's_order": {"agree": 280, "disagree": 10, "too_close_to_tell": 206}, "mean_difference": -0.202, "mean_absolute_difference_as_percent_of_the_mean_size": 43.6, "mean_absolute_difference_in_changes_between_members_as_percent_of_their_mean_size": 48.9}}}, {"quantity": "the (0/-1) level, in eV above the middle of each method's own gap", "methods_and_checks": ["Plane-wave DFT, of single defects or pairs in free-standing monolayers, in cells of 72 to 252 sites at Γ, with no spin–orbit coupling. Each charge's lowest shape and spin was searched for, and charged cells are corrected to a lone defect. HSE06, r²SCAN+rVV10 and rev-vdW-DF2 are relaxed on their own lattices. The screened hybrid, whose exact exchange follows the sheet's screening, is a single point on HSE06's structure. X_Y is X on a site of Y, v a vacancy, ad an adatom and i an interstitial. The levels missed their lab check, by about 15% of the gap against 12 that were measured on substrates, and ordered those no better than chance. HSE06's type of doping was right in 24 of 26 cases. No formation energy was checked against a measurement."], "members": [{"member": "In_ad in MoS₂", "note": "No such level was found in or near the gap."}, {"member": "In_ad in WSe₂", "note": "HSE06's gap is 2.08 eV.", "HSE06": 1.26, "screened hybrid": 1.23, "r²SCAN+rVV10": 1.18, "rev-vdW-DF2": 1.04}, {"member": "In_ad in MoSe₂", "note": "HSE06's gap is 1.98 eV. In HSE06 and the screened hybrid the perfect sheet's own level for trapped electrons is deeper than this one or within 0.2 eV of it, so in this step the defect holds them little better, if at all. At the charge -1 the carrier is lower when spread over the cell in r²SCAN+rVV10, where a higher state that holds it is counted.", "HSE06": 1.25, "screened hybrid": 1.26, "r²SCAN+rVV10": 1.25, "rev-vdW-DF2": 1.04}, {"member": "In_ad in MoTe₂", "note": "HSE06's gap is 1.57 eV. In HSE06 and the screened hybrid the perfect sheet's own level for trapped electrons is deeper than this one or within 0.2 eV of it, so in this step the defect holds them little better, if at all.", "HSE06": 0.72, "screened hybrid": 0.81, "r²SCAN+rVV10": 0.81, "rev-vdW-DF2": 0.84}, {"member": "In_ad in h-BN", "note": "HSE06's gap is 5.67 eV. In HSE06, the screened hybrid, r²SCAN+rVV10 and r²SCAN+rVV10 with spin–orbit coupling electrons reach far into the cell's vacuum, so that state may not be bound.", "HSE06": 2.76, "screened hybrid": 2.94, "r²SCAN+rVV10": 2.3}, {"member": "In_ad in InSe", "note": "HSE06's gap is 2.27 eV. A carrier spreads over the cell at one of the two charges, so this value depends on the cell's size. In r²SCAN+rVV10 it moves by -0.31 eV from Γ to the zone's boundary.", "HSE06": 1.37, "screened hybrid": 1.27, "r²SCAN+rVV10": 1.21, "rev-vdW-DF2": 1.52}, {"member": "In_ad in phosphorene", "note": "HSE06's gap is 1.60 eV. The defect overlaps its images, so this value depends on the cell's size.", "HSE06": 1.2, "screened hybrid": 1.25}, {"member": "In_ad in HfS₂", "note": "No such level was found in or near the gap."}, {"member": "In_ad in ZrS₂", "note": "HSE06's gap is 2.05 eV. A carrier spreads over the cell at one of the two charges, so this value depends on the cell's size.", "HSE06": 1.13, "screened hybrid": 1.11}, {"member": "In_ad in HfSe₂", "note": "No such level was found in or near the gap."}, {"member": "In_ad in ZrSe₂", "note": "No such level was found in or near the gap."}, {"member": "In_ad in PtSe₂", "note": "HSE06's gap is 1.98 eV.", "HSE06": 1.14, "screened hybrid": 1.13, "r²SCAN+rVV10": 1.04, "rev-vdW-DF2": 0.97}, {"member": "In_ad in PtS₂", "note": "HSE06's gap is 2.69 eV. The defect overlaps its images, so this value depends on the cell's size. In r²SCAN+rVV10 it moves by +0.14 eV from Γ to the zone's boundary. In the screened hybrid the perfect sheet's own level for trapped electrons is deeper than this one or within 0.2 eV of it, so in this step the defect holds them little better, if at all. At the charge -1, r²SCAN+rVV10 has another shape or spin than HSE06, and rev-vdW-DF2 starts from that.", "HSE06": 1.42, "screened hybrid": 1.41, "r²SCAN+rVV10": 1.29, "rev-vdW-DF2": 1.2}, {"member": "In_ad in SnS₂", "note": "HSE06's gap is 2.52 eV. A carrier spreads over the cell at one of the two charges, so this value depends on the cell's size. At the charge -1 the carrier is lower when spread over the cell in HSE06, where a higher state that holds it is counted.", "HSE06": 1.48, "screened hybrid": 1.49}, {"member": "In_ad in SnSe₂", "note": "No such level was found in or near the gap."}, {"member": "In_ad in PdSe₂", "note": "HSE06's gap is 2.21 eV.", "HSE06": 0.7, "screened hybrid": 0.68, "r²SCAN+rVV10": 0.59, "rev-vdW-DF2": 0.59}, {"member": "In_ad in GaSe", "note": "HSE06's gap is 2.85 eV. In rev-vdW-DF2 a carrier spreads over the cell, unlike in HSE06.", "HSE06": 0.9, "screened hybrid": 0.86, "r²SCAN+rVV10": 0.8, "rev-vdW-DF2": 1.1}, {"member": "In_ad in GaS", "note": "HSE06's gap is 3.24 eV.", "HSE06": 1.09, "screened hybrid": 1.05, "r²SCAN+rVV10": 1.04, "rev-vdW-DF2": 1.01}, {"member": "In_ad in GaTe", "note": "HSE06's gap is 2.17 eV. The defect overlaps its images, so this value depends on the cell's size. In r²SCAN+rVV10 it moves by +0.21 eV from Γ to the zone's boundary.", "HSE06": 1.2, "screened hybrid": 1.25, "r²SCAN+rVV10": 1.07}, {"member": "In_ad in SnO", "note": "HSE06's gap is 3.99 eV.", "HSE06": 0.93, "screened hybrid": 1.05, "r²SCAN+rVV10": 1.05, "rev-vdW-DF2": 0.97}, {"member": "In_ad in SnS", "note": "HSE06's gap is 2.23 eV. In HSE06 the charge 0 is never the lowest (negative U).", "HSE06": 0.57, "screened hybrid": 0.59, "r²SCAN+rVV10": 0.54, "rev-vdW-DF2": 0.66}, {"member": "In_ad in SnSe", "note": "HSE06's gap is 1.60 eV. A carrier spreads over the cell at one of the two charges, so this value depends on the cell's size. In r²SCAN+rVV10 it moves by -0.16 eV from Γ to the zone's boundary. In HSE06 the charge 0 is never the lowest (negative U).", "HSE06": 0.38, "screened hybrid": 0.25, "r²SCAN+rVV10": 0.38, "rev-vdW-DF2": 0.56}, {"member": "In_ad in GeS", "note": "HSE06's gap is 2.46 eV.", "HSE06": 0.64, "screened hybrid": 0.69, "r²SCAN+rVV10": 0.68, "rev-vdW-DF2": 0.72}, {"member": "In_ad in GeSe", "note": "HSE06's gap is 1.91 eV. In rev-vdW-DF2 a carrier spreads over the cell, unlike in HSE06.", "HSE06": 0.41, "screened hybrid": 0.42, "r²SCAN+rVV10": 0.48, "rev-vdW-DF2": 0.38}, {"member": "In_ad in MoSSe on the S face", "note": "No such level was found in or near the gap."}, {"member": "In_ad in MoSSe on the Se face", "note": "HSE06's gap is 2.10 eV. At the charge -1, r²SCAN+rVV10 has another shape or spin than HSE06, and rev-vdW-DF2 starts from that.", "HSE06": 1.3, "screened hybrid": 1.31, "r²SCAN+rVV10": 1.17, "rev-vdW-DF2": 1.08}, {"member": "In_ad in WSSe on the S face", "note": "HSE06's gap is 2.24 eV. A carrier spreads over the cell at one of the two charges, so this value depends on the cell's size. In r²SCAN+rVV10 it moves by -0.19 eV from Γ to the zone's boundary. At the charge -1 the carrier is lower when spread over the cell in HSE06 and r²SCAN+rVV10, where a higher state that holds it is counted.", "HSE06": 1.42, "screened hybrid": 1.38, "r²SCAN+rVV10": 1.37, "rev-vdW-DF2": 1.19}, {"member": "In_ad in WSSe on the Se face", "note": "HSE06's gap is 2.24 eV. The defect overlaps its images, so this value depends on the cell's size. In r²SCAN+rVV10 it moves by +0.14 eV from Γ to the zone's boundary.", "HSE06": 1.4, "screened hybrid": 1.38, "r²SCAN+rVV10": 1.26, "rev-vdW-DF2": 1.15}, {"member": "In_ad in WTe₂", "note": "HSE06's gap is 1.53 eV. The defect overlaps its images, so this value depends on the cell's size. In r²SCAN+rVV10 it moves by -0.17 eV from Γ to the zone's boundary. In r²SCAN+rVV10, rev-vdW-DF2, r²SCAN+rVV10 with spin–orbit coupling and r²SCAN+rVV10 in the large cell a carrier spreads over the cell, unlike in HSE06.", "HSE06": 0.82, "screened hybrid": 0.77, "r²SCAN+rVV10": 0.76, "rev-vdW-DF2": 0.68}, {"member": "In_ad in PdS₂", "note": "HSE06's gap is 2.19 eV.", "HSE06": 0.98, "screened hybrid": 0.88, "r²SCAN+rVV10": 0.74, "rev-vdW-DF2": 0.76}, {"member": "In_ad in arsenene", "note": "HSE06's gap is 2.27 eV. The defect overlaps its images, so this value depends on the cell's size. In r²SCAN+rVV10 it moves by +0.34 eV from Γ to the zone's boundary. At the charge 0, r²SCAN+rVV10 has another shape or spin than HSE06, and rev-vdW-DF2 starts from that.", "HSE06": 1.17, "screened hybrid": 1.2, "r²SCAN+rVV10": 1.08}, {"member": "In_ad in antimonene", "note": "HSE06's gap is 1.80 eV. The defect overlaps its images, so this value depends on the cell's size. In r²SCAN+rVV10 it moves by +0.18 eV from Γ to the zone's boundary. At the charge -1, r²SCAN+rVV10 has another shape or spin than HSE06, and rev-vdW-DF2 starts from that.", "HSE06": 0.94, "screened hybrid": 1.01, "r²SCAN+rVV10": 0.88, "rev-vdW-DF2": 0.76}], "agreement": {"margin": 0.1, "all methods": {"on_each_member's_sign": {"agree": 26, "disagree": 0}, "on_each_pair's_order": {"agree": 227, "disagree": 7, "too_close_to_tell": 91}}, "screened hybrid against HSE06": {"on_each_member's_sign": {"agree": 26, "disagree": 0}, "on_each_pair's_order": {"agree": 259, "disagree": 0, "too_close_to_tell": 66}, "mean_difference": 0.00346, "mean_absolute_difference_as_percent_of_the_mean_size": 4.6, "mean_absolute_difference_in_changes_between_members_as_percent_of_their_mean_size": 15.9}, "r²SCAN+rVV10 against HSE06": {"on_each_member's_sign": {"agree": 23, "disagree": 0}, "on_each_pair's_order": {"agree": 200, "disagree": 0, "too_close_to_tell": 53}, "mean_difference": -0.0783, "mean_absolute_difference_as_percent_of_the_mean_size": 9.9, "mean_absolute_difference_in_changes_between_members_as_percent_of_their_mean_size": 25.1}, "rev-vdW-DF2 against HSE06": {"on_each_member's_sign": {"agree": 20, "disagree": 0}, "on_each_pair's_order": {"agree": 134, "disagree": 1, "too_close_to_tell": 55}, "mean_difference": -0.071, "mean_absolute_difference_as_percent_of_the_mean_size": 16.0, "mean_absolute_difference_in_changes_between_members_as_percent_of_their_mean_size": 45.8}}}]}